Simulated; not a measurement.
{"formula": "Li2Mn3SnO8", "space_group": "Cmc2_1", "property": "Bader charges", "method": {"name": "r²SCAN+U (U = 1.7 eV on Mn), with Bader's analysis of the density", "program": "our DFT code", "known_error": "In our tests on over 100 crystals, our DFT code's and VASP's mean charges of an element differed by 0.01 e in the median, and by about 0.3 e at most, in perchlorates, where our DFT code's match a calculation with all the electrons."}, "notes": ["Sites are numbered by element in the order of the structure's list, and are given only where an element's atoms differ by 0.05 e or more.", "A Bader charge is not an oxidation state: in a salt it's usually smaller, and in an alloy it also counts how the atoms share the space.", "Our own script averages the atoms' charges, and gives any maximum of the density on a bond between two like atoms of a non-metal or metalloid to those atoms.", "The values leave out spin–orbit coupling.", "The remaining notes are on the crystal's structure and ground state.", "In our tests on oxides, the gap in r²SCAN with a U missed measured ones by 0.5 eV on average, and was about as often too wide as too narrow.", "r²SCAN+U can choose the wrong magnetic order, or give one to a crystal that really has none."], "caution": "The crystal's structure or ground state is in some doubt; see the notes after the results.", "values": {"mean_charges_e": {"Li": 0.9, "Mn": 1.89, "Sn": 2.56, "O": -1.25}, "charges_of_unlike_sites_e": {"Mn1": 2.01, "Mn2": 1.82, "O1": -1.21, "O2": -1.28, "O3": -1.18, "O4": -1.27, "O5": -1.25, "O6": -1.29}, "mean_basin_volumes_Å3": {"Li": 3.0, "Mn": 7.6, "Sn": 10.2, "O": 13.3}}, "structure": {"cell": {"a": 5.736, "b": 10.485, "c": 9.636}, "sites": [["Li", "4a", 0, 0.0118, 0], ["Li", "4a", 0, 0.3473, 0.0944], ["Mn", "4a", 0, 0.1718, 0.7771], ["Mn", "8b", 0.2469, 0.4179, 0.7766], ["Sn", "4a", 0, 0.3156, 0.5012], ["O", "4a", 0, 0.0072, 0.6875], ["O", "4a", 0, 0.1454, 0.3924], ["O", "4a", 0, 0.332, 0.8761], ["O", "4a", 0, 0.4718, 0.6501], ["O", "8b", 0.2222, 0.2403, 0.6529], ["O", "8b", 0.2361, 0.0993, 0.8958]], "relaxed_in": "r²SCAN+U (U = 1.7 eV on Mn)", "starting_structure": "a calculated one from the Alexandria database"}, "ground_state": {"method": "r²SCAN+U", "program": "our DFT code", "energy_above_hull_meV_per_atom": 11, "magnetic_order": "ferrimagnetic", "kind_of_order_is_decided_in_this_method": false}, "notes_on_the_results": {"notes": ["The remaining notes are on the crystal's structure and ground state.", "Learned potentials relaxed some other structures of this formula and put them higher, and DFT didn't calculate them, so one may still be lower.", "The magnetic order is undecided, since the lowest states are too close to rank with confidence."]}, "run_times": {"this_property": ["Our DFT code, r²SCAN+U single point with Bader charges (28 atoms, 128 k-points, spin-polarised): 53 s on 16 vCPUs (AMD EPYC)."]}}